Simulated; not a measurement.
{"film": "amorphous Ga–Zn oxide (Ga:Zn = 2:1)", "defect": "one H in an oxygen vacancy", "method": "Plane-wave PAW DFT in VASP 6.6.1, with the potentials In_d, Ga_d_GW, Zn, O and H, at 450 eV, in a periodic amorphous cell of about 72 metal atoms, made self-consistent at the one k-point (¼, ¼, ¼). Each run begins with a rough one in PBEsol, which in a charged cell gives a BRMIX warning, as it starts from neutral atoms. Every run is a single point at a structure that r²SCAN relaxed in our DFT code, in a cell that a learned potential had quenched. A defect's structure is a minimum from a search about one site. It needn't be the lowest there, nor its charge the stable one. The cell has one defect for about 100 O, and a uniform background cancels any charge. Its O are matched to the perfect film's by the least movement, which also names any vacant site, and a distance from the defect is from the nearest of that site and its H. r²SCAN and LAK are meta-GGAs, and HSE06 is a screened hybrid. A quadrupole coupling, as NMR sees it, is C_Q = eQV_zz/h, where V_zz is the largest principal value in size of the electric field gradient at the nucleus, with the atoms at rest and no spin. η is that tensor's asymmetry, from 0 to 1, and near 1 the sign of C_Q means little. Q is 2.85783 for ²H, −25.58 for ¹⁷O, 772 for ¹¹⁵In, 107 for ⁷¹Ga and 122 for ⁶⁷Zn, in mb (Pyykkö, Mol. Phys. 116, 1328, 2018), the last good to 8%. The cores are frozen, so their polarisation is left out. The atoms described are any H, any hydroxyl's O, the nearest metal to any H on metal and, where electrons are trapped, the nearby metal or pair of metals whose spheres gain most s electrons in r²SCAN. Beside an H, those must also match the metals that hold the electrons in our DFT code. If that leaves no O or no metal, the most changed one is added, which is that within 4 Å whose 1s level the defect moves most, up or down. In, Ga and Zn count as bonded to O within 2.65, 2.35 and 2.5 Å, and to H within 2.45, 2.2 and 2.25, and H to O within 1.3.", "film's_making": "The film is modelled by 8 cubic, periodic and stoichiometric cells of 168 atoms, with no surface and no hydrogen of their own. A learned potential cooled each from a melt, at 10 K/ps from 1,900 to 700 K, at no pressure. r²SCAN relaxed the cells to zero pressure, though a cube keeps a shear stress of about 1 GPa, and aged them: it put a vacancy (neutral, and +2) or a proton at each O, or a hydride beside each metal atom, relaxed, undid that and relaxed again, and kept any form that was over 0.04 eV lower with no O–O or metal–metal bond. A wider search can still find lower ones. A sputtered or ALD film isn't made so, and its structure may differ.", "known_errors": "Against PySCF's r²SCAN with all electrons in 11 small molecules, the gradients at In, Ga and Zn were on average 10 to 12% too small with the usual potentials, and 2 to 4% with semicore ones, which free the next s and p shells. With either they were about 4% too small at O, and 3% too large at H. In four cells of amorphous InGaZnO₄, semicore potentials raised In's by 10%, Ga's by 9% and Zn's by 4%. No value here is corrected for that. In five defects' cells with the usual potentials, a cutoff of 600 eV or four k-points moved an element's in r²SCAN by under 1% on average. No larger cell was tried, and no second code has repeated a film.", "lab_check": "Against seven measured couplings of Zn, Ga and O in crystalline oxides and hydroxides, r²SCAN's median miss was 20%, which misses our bar of 15%, LAK's 20% and HSE06's 18%. r²SCAN's were 20 to 26% too small at three Ga, 43% at the one Zn, and up to 17% too large at three O. With semicore potentials, which we tried afterwards, its median miss was 18%. We found none at In or H, or in a film.", "series": "Quadrupole couplings: single H atoms in oxygen vacancies in amorphous Ga–Zn oxide (Ga:Zn = 2:1)", "cell": {"name": "cell 8, site 138", "atoms_with_no_defect": "Ga48 Zn24 O96", "side_Å": 12.94, "film's_density_g/cm³": 5.08}, "charge": "+1", "hydrogen_is": "H on metal", "metals_about_the_vacant_site_in_the_perfect_film": "Ga2Zn2", "atoms_within_4_Å_of_the_defect_or_described_below,_by_their_numbers_in_this_cell,_xyz_in_Å": "the vacant site: -0.12 -0.49 0.43; H 167: 0.00 0.00 0.00; Zn 68: 1.25 0.72 0.76; Ga 2: -0.19 -1.07 -1.42; O 113: -1.87 -0.77 1.95; O 148: -1.85 -0.23 -1.50; O 103: 1.07 -2.29 -0.61; Zn 48: -2.38 0.28 0.26; Ga 13: -0.50 -2.07 2.19; O 105: 2.80 -0.29 0.10; O 117: 0.38 1.22 2.64; O 85: 1.10 -0.37 -2.63; O 162: 1.08 -1.48 2.94; O 157: -0.75 -3.42 1.00; O 143: 1.29 2.72 0.64; Zn 63: -1.37 0.71 3.32; O 160: -0.89 -2.79 -1.99; O 73: -0.94 3.05 -1.28; Ga 17: 2.78 -1.82 -0.94; O 122: -2.60 2.08 0.98; Ga 12: 0.02 -3.87 -0.65; Ga 39: 0.86 3.40 -1.00; Zn 64: 1.86 0.36 3.58; Ga 30: 2.46 0.97 -2.88; Ga 47: 0.78 3.02 2.40", "nuclei": [{"nucleus": "²H of atom 167", "is": "an H on metal", "neighbours_(and_how_many_O_each_metal_has)": "Zn at 1.63 Å (3 O), Ga at 1.79 Å (4 O); nearest O at 2.39 and 2.60 Å", "C_Q_MHz": {"r²SCAN": 0.071, "LAK": 0.073, "HSE06": 0.074}, "η": {"r²SCAN": 0.31, "LAK": 0.31, "HSE06": 0.31}}, {"nucleus": "¹⁷O of atom 148", "is": "the most changed O within 4 Å", "neighbours_(and_how_many_O_each_metal_has)": "Ga at 1.86 Å (4 O), Zn at 1.91 Å (4 O), Zn at 1.91 Å (4 O)", "from_the_defect_Å": 2.39, "in_the_perfect_film": "Zn at 1.87 Å (4 O), Ga at 1.88 Å (5 O), Zn at 1.95 Å (4 O)", "moved_from_there_Å": 0.09, "in_the_perfect_film_in_r²SCAN": {"C_Q_MHz": 5.19, "η": 0.17}, "C_Q_MHz": {"r²SCAN": 5.76, "LAK": 5.38, "HSE06": 5.91}, "η": {"r²SCAN": 0.23, "LAK": 0.22, "HSE06": 0.25}}, {"nucleus": "⁶⁷Zn of atom 68", "is": "the nearest metal to an H on metal", "neighbours": "O at 1.96, 2.00 and 2.14 Å; H at 1.63 Å; nearest metal Ga at 2.86 Å", "from_the_defect_Å": 1.63, "in_the_perfect_film": "O at 1.93, 1.97, 1.98, 2.27 and 2.37 Å; nearest metal Zn at 2.83 Å", "moved_from_there_Å": 0.14, "in_the_perfect_film_in_r²SCAN": {"C_Q_MHz": 31.6, "η": 0.27}, "C_Q_MHz": {"r²SCAN": 23.9, "LAK": 24.5, "HSE06": 24.3}, "η": {"r²SCAN": 0.36, "LAK": 0.35, "HSE06": 0.36}}], "other_atoms_within_4_Å": {"columns": "the atom (and its neighbours), its distance from the defect in Å, C_Q in MHz in the perfect film in r²SCAN, the same here in r²SCAN, LAK and HSE06, and η here in r²SCAN", "rows": ["Ga 2 (4 O and 1 H, was 5 O) 1.79 -16.3 -20.4 -20.5 -21.4 0.84", "O 113 (GaZn3, was Ga2Zn3) 2.33 1.89 -3.23 -3.12 -3.32 0.56", "O 103 (Ga3) 2.39 4.89 4.48 4.14 4.68 0.35", "Zn 48 (4 O) 2.39 26.1 -23.0 -23.3 -24.0 0.80", "Ga 13 (4 O) 2.40 15.5 22.5 22.8 23.6 0.80", "O 105 (Ga2Zn) 2.82 5.17 5.24 4.94 5.40 0.23", "O 117 (GaZn3) 2.84 2.65 1.70 1.53 1.82 0.38", "O 85 (Ga3) 2.87 6.27 5.97 5.66 6.14 0.36", "O 162 (Ga2Zn) 2.95 4.75 -5.21 -4.98 -5.37 0.88", "O 157 (Ga2Zn) 3.05 5.28 5.26 4.87 5.48 0.69", "O 143 (Ga2Zn) 3.08 5.48 5.16 4.82 5.32 0.82", "Zn 63 (4 O) 3.37 20.4 17.0 17.2 17.3 0.69", "O 160 (Ga3) 3.43 4.71 4.41 3.97 4.64 0.36", "O 73 (Ga3) 3.44 5.20 5.19 4.90 5.33 0.53", "Ga 17 (4 O) 3.46 14.7 13.9 13.9 14.2 0.71", "O 122 (Ga2Zn) 3.47 5.20 5.02 4.68 5.23 0.21", "Ga 12 (5 O) 3.55 -11.5 -9.4 -9.4 -9.8 0.94", "Ga 39 (4 O) 3.65 -9.1 -8.8 -8.8 -9.3 0.94", "Zn 64 (4 O) 3.82 -20.0 25.8 26.1 26.2 0.76", "Ga 30 (4 O) 3.91 23.1 23.6 23.7 24.4 0.17", "Ga 47 (4 O) 3.93 11.7 13.5 13.4 13.9 0.92"]}, "run_times": ["r²SCAN ground state, with core levels and field gradients, in VASP, 2 runs (168 atoms): 552 to 736 s each on 16 vCPUs (AMD EPYC, Intel Xeon).", "LAK ground state, with core levels and field gradients, in VASP (168 atoms): 610 s on 16 vCPUs (AMD EPYC).", "HSE06 ground state, with core levels and field gradients, in VASP (168 atoms): 3,396 s on 16 vCPUs (AMD EPYC)."]}